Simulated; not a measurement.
{"material": "amorphous Ta₀.₆La₀.₄O₂.₁ on GaN", "family": "amorphous insulators on GaN and silicon carbide", "design": {"channel": "GaN", "host": "Ta", "guest": "La", "share": 0.4, "nitrogen": 0}, "what": "one periodic stack of amorphous Ta₀.₆La₀.₄O₂.₁ and GaN(0001), with two interfaces", "formula": "Ga120La13Ta19H18N120O76", "method": "Quenched from the melt with the learned potential PET-MAD, and partly relaxed in r²SCAN with the channel's inner planes held. The barriers use this stack's line-up, HSE06 edges for the channel, and dielectric-dependent PBE0 edges for the vibrating glass. The channel is two mirrored halves, whose backs are capped with hydrogen and face each other across a gap.", "check_against_measurements": {"summary": "Barriers for holes were compared with 18 photoemission values from three groups, mostly of simple oxides on GaN. A change of insulator within one group's values was 0.63 eV off, against 1.03 eV for predicting no change, but among the metal oxides alone it was hardly better than predicting no change. Barriers for electrons failed the same check (1.6 eV off, no better than no change), and oxynitrides, the interface's own dipole and the other properties are unchecked.", "properties": {"barrier for holes": {"bar": "missed, with an error in a change of 0.63 eV, where 0.5 was allowed and predicting no change gives 1.03", "least_change_taken_as_resolved": "0.65 eV"}}, "failed": {"barrier for electrons": "an error in a change of 1.63 eV, against a bar of 0.50 and 1.60 for predicting no change"}}, "known_limit": "Against 12 measured cases on GaN and SiC, ten of this method's conduction edges were within about 0.8 eV, as often high as low. MgO's was about 3 eV too low, and that of an oxide of Al and Ti 1.5 eV too high. So a change in the barrier for electrons between insulators was no better than predicting none.", "caveats": ["By our own rule, a cell is partly crystallised if its cations' strongest Bragg peak is over half a perfect crystal's. Glassy ones have 0.15 to 0.4 of it, and some lie between.", "The hybrid's gaps of these glasses can miss those of real films by about 2 eV either way. Silica's is 9.9 eV against a measured 8.9 (Afanas'ev and Stesmans, 2000), and MgO's barriers on GaN are 2.3 eV for holes and 0.1 for electrons, against a measured 1.2 and 2.8 (Supardan and colleagues, 2019)."], "against_photoemission": "This very pair wasn't compared. In the check's Ta₂O₅ on GaN, the insulator's conduction edge over the channel's valence edge is 0.78 eV above one group's measured value, and the barrier for holes is 0.44 eV above one group's measured value. This design may miss by another amount.", "quench_ps": 13.8, "partly_crystallised": false, "strongest_bragg_peak_of_the_cations": 0.224, "barriers_ev": {"electrons": 1.393, "holes": 1.319}, "r2scan_gap_at_one_k_point_ev": 2.223, "largest_force_left_ev_angstrom": 0.1, "structure_from_learned_potential": {"lattice_angstrom": [[9.567, 5.524, 0.0], [-9.567, 5.524, 0.0], [0.0, 0.0, 45.701]], "sites_fractional": [["Ga", 0.9992, 0.5006, 0.6155], ["Ga", 0.1631, 0.8351, 0.6148], ["Ga", 0.9931, 0.0014, 0.6128], ["Ga", 0.1687, 0.3328, 0.6139], ["Ga", 0.3329, 0.6615, 0.6153], ["Ga", 0.3282, 0.1652, 0.6109], ["Ga", 0.5034, 0.5045, 0.6127], ["Ga", 0.6652, 0.8336, 0.6128], ["Ga", 0.4979, 0.9995, 0.6119], ["Ga", 0.663, 0.3317, 0.6136], ["Ga", 0.8336, 0.6693, 0.6108], ["Ga", 0.8331, 0.169, 0.6121], ["N", 0.1671, 0.6677, 0.6015], ["N", 0.3298, 0.998, 0.5989], ["N", 0.1623, 0.1656, 0.599], ["N", 0.3341, 0.4992, 0.5994], ["N", 0.4962, 0.8305, 0.6005], ["N", 0.4981, 0.3347, 0.5999], ["N", 0.6658, 0.669, 0.5982], ["N", 0.8278, 0.0006, 0.5985], ["N", 0.6654, 0.1675, 0.5991], ["N", 0.8316, 0.4986, 0.6003], ["N", 0.0, 0.8374, 0.5992], ["N", 0.0027, 0.3359, 0.6006], ["Ga", 0.167, 0.6669, 0.5581], ["Ga", 0.3323, 0.9989, 0.5566], ["Ga", 0.1657, 0.1667, 0.5566], ["Ga", 0.3334, 0.5001, 0.557], ["Ga", 0.4991, 0.8323, 0.5573], ["Ga", 0.5003, 0.334, 0.5568], ["Ga", 0.6663, 0.6671, 0.5562], ["Ga", 0.8326, 0.9998, 0.5564], ["Ga", 0.6666, 0.1669, 0.5566], ["Ga", 0.8335, 0.4994, 0.5572], ["Ga", 0.0009, 0.8345, 0.5568], ["Ga", 0.001, 0.3342, 0.5574], ["N", 0.0, 0.5, 0.5431], ["N", 0.1667, 0.8333, 0.5431], ["N", 0.0, 0.0, 0.5431], ["N", 0.1667, 0.3333, 0.5431], ["N", 0.3333, 0.6667, 0.5431], ["N", 0.3333, 0.1667, 0.5431], ["N", 0.5, 0.5, 0.5431], ["N", 0.6667, 0.8333, 0.5431], ["N", 0.5, 0.0, 0.5431], ["N", 0.6667, 0.3333, 0.5431], ["N", 0.8333, 0.6667, 0.5431], ["N", 0.8333, 0.1667, 0.5431], ["Ga", 0.0, 0.5, 0.5003], ["Ga", 0.1667, 0.8333, 0.5003], ["Ga", 0.0, 0.0, 0.5003], ["Ga", 0.1667, 0.3333, 0.5003], ["Ga", 0.3333, 0.6667, 0.5003], ["Ga", 0.3333, 0.1667, 0.5003], ["Ga", 0.5, 0.5, 0.5003], ["Ga", 0.6667, 0.8333, 0.5003], ["Ga", 0.5, 0.0, 0.5003], ["Ga", 0.6667, 0.3333, 0.5003], ["Ga", 0.8333, 0.6667, 0.5003], ["Ga", 0.8333, 0.1667, 0.5003], ["N", 0.1667, 0.6667, 0.4863], ["N", 0.3333, 1.0, 0.4863], ["N", 0.1667, 0.1667, 0.4863], ["N", 0.3333, 0.5, 0.4863], ["N", 0.5, 0.8333, 0.4863], ["N", 0.5, 0.3333, 0.4863], ["N", 0.6667, 0.6667, 0.4863], ["N", 0.8333, 1.0, 0.4863], ["N", 0.6667, 0.1667, 0.4863], ["N", 0.8333, 0.5, 0.4863], ["N", 0.0, 0.8333, 0.4863], ["N", 1.0, 0.3333, 0.4863], ["Ga", 0.1667, 0.6667, 0.4434], ["Ga", 0.3333, 1.0, 0.4434], ["Ga", 0.1667, 0.1667, 0.4434], ["Ga", 0.3333, 0.5, 0.4434], ["Ga", 0.5, 0.8333, 0.4434], ["Ga", 0.5, 0.3333, 0.4434], ["Ga", 0.6667, 0.6667, 0.4434], ["Ga", 0.8333, 1.0, 0.4434], ["Ga", 0.6667, 0.1667, 0.4434], ["Ga", 0.8333, 0.5, 0.4434], ["Ga", 0.0, 0.8333, 0.4434], ["Ga", 1.0, 0.3333, 0.4434], ["N", 0.0, 0.5, 0.4294], ["N", 0.1667, 0.8333, 0.4294], ["N", 0.0, 0.0, 0.4294], ["N", 0.1667, 0.3333, 0.4294], ["N", 0.3333, 0.6667, 0.4294], ["N", 0.3333, 0.1667, 0.4294], ["N", 0.5, 0.5, 0.4294], ["N", 0.6667, 0.8333, 0.4294], ["N", 0.5, 0.0, 0.4294], ["N", 0.6667, 0.3333, 0.4294], ["N", 0.8333, 0.6667, 0.4294], ["N", 0.8333, 0.1667, 0.4294], ["Ga", 0.0, 0.5, 0.3866], ["Ga", 0.1667, 0.8333, 0.3866], ["Ga", 0.0, 0.0, 0.3866], ["Ga", 0.1667, 0.3333, 0.3866], ["Ga", 0.3333, 0.6667, 0.3866], ["Ga", 0.3333, 0.1667, 0.3866], ["Ga", 0.5, 0.5, 0.3866], ["Ga", 0.6667, 0.8333, 0.3866], ["Ga", 0.5, 0.0, 0.3866], ["Ga", 0.6667, 0.3333, 0.3866], ["Ga", 0.8333, 0.6667, 0.3866], ["Ga", 0.8333, 0.1667, 0.3866], ["N", 0.1667, 0.6667, 0.3726], ["N", 0.3333, 1.0, 0.3726], ["N", 0.1667, 0.1667, 0.3726], ["N", 0.3333, 0.5, 0.3726], ["N", 0.5, 0.8333, 0.3726], ["N", 0.5, 0.3333, 0.3726], ["N", 0.6667, 0.6667, 0.3726], ["N", 0.8333, 1.0, 0.3726], ["N", 0.6667, 0.1667, 0.3726], ["N", 0.8333, 0.5, 0.3726], ["N", 0.0, 0.8333, 0.3726], ["N", 1.0, 0.3333, 0.3726], ["H", 0.3333, 1.0, 0.3503], ["H", 0.1667, 0.1667, 0.3503], ["H", 0.3333, 0.5, 0.3503], ["H", 0.5, 0.8333, 0.3503], ["H", 0.6667, 0.6667, 0.3503], ["H", 0.6667, 0.1667, 0.3503], ["H", 0.8333, 0.5, 0.3503], ["H", 0.0, 0.8333, 0.3503], ["H", 1.0, 0.3333, 0.3503], ["Ga", 0.0032, 0.5063, 0.9958], ["Ga", 0.1665, 0.8371, 0.0003], ["Ga", 0.0022, 0.0016, 0.0013], ["Ga", 0.167, 0.3324, 0.001], ["Ga", 0.3355, 0.668, 0.0007], ["Ga", 0.337, 0.1694, 1.0], ["Ga", 0.5023, 0.5001, 0.0027], ["Ga", 0.6674, 0.8337, 0.0022], ["Ga", 0.5007, 0.9995, 0.0007], ["Ga", 0.6681, 0.3343, 0.9984], ["Ga", 0.8342, 0.6661, 0.0011], ["Ga", 0.8348, 0.1712, 0.001], ["N", 0.1697, 0.6708, 0.0133], ["N", 0.3361, 0.002, 0.014], ["N", 0.1683, 0.1674, 0.0144], ["N", 0.3327, 0.5, 0.0146], ["N", 0.5009, 0.8329, 0.0147], ["N", 0.5016, 0.3331, 0.0146], ["N", 0.6681, 0.6683, 0.015], ["N", 0.8355, 0.0037, 0.0142], ["N", 0.6671, 0.1676, 0.0139], ["N", 0.8363, 0.5005, 0.0133], ["N", 0.9994, 0.834, 0.0148], ["N", 0.0018, 0.3377, 0.0127], ["Ga", 0.1664, 0.6667, 0.0562], ["Ga", 0.3337, 0.0002, 0.0567], ["Ga", 0.1673, 0.1669, 0.057], ["Ga", 0.3331, 0.5001, 0.0572], ["Ga", 0.4997, 0.8331, 0.0573], ["Ga", 0.5005, 0.3326, 0.0569], ["Ga", 0.6673, 0.6669, 0.0575], ["Ga", 0.8341, 0.0009, 0.0571], ["Ga", 0.6666, 0.1672, 0.0567], ["Ga", 0.8341, 0.4996, 0.056], ["Ga", 0.0, 0.8332, 0.0572], ["Ga", 0.0004, 0.335, 0.0562], ["N", 0.0, 0.5, 0.0708], ["N", 0.1667, 0.8333, 0.0708], ["N", 0.0, 0.0, 0.0708], ["N", 0.1667, 0.3333, 0.0708], ["N", 0.3333, 0.6667, 0.0708], ["N", 0.3333, 0.1667, 0.0708], ["N", 0.5, 0.5, 0.0708], ["N", 0.6667, 0.8333, 0.0708], ["N", 0.5, 0.0, 0.0708], ["N", 0.6667, 0.3333, 0.0708], ["N", 0.8333, 0.6667, 0.0708], ["N", 0.8333, 0.1667, 0.0708], ["Ga", 0.0, 0.5, 0.1137], ["Ga", 0.1667, 0.8333, 0.1137], ["Ga", 0.0, 0.0, 0.1137], ["Ga", 0.1667, 0.3333, 0.1137], ["Ga", 0.3333, 0.6667, 0.1137], ["Ga", 0.3333, 0.1667, 0.1137], ["Ga", 0.5, 0.5, 0.1137], ["Ga", 0.6667, 0.8333, 0.1137], ["Ga", 0.5, 0.0, 0.1137], ["Ga", 0.6667, 0.3333, 0.1137], ["Ga", 0.8333, 0.6667, 0.1137], ["Ga", 0.8333, 0.1667, 0.1137], ["N", 0.1667, 0.6667, 0.1277], ["N", 0.3333, 1.0, 0.1277], ["N", 0.1667, 0.1667, 0.1277], ["N", 0.3333, 0.5, 0.1277], ["N", 0.5, 0.8333, 0.1277], ["N", 0.5, 0.3333, 0.1277], ["N", 0.6667, 0.6667, 0.1277], ["N", 0.8333, 1.0, 0.1277], ["N", 0.6667, 0.1667, 0.1277], ["N", 0.8333, 0.5, 0.1277], ["N", 0.0, 0.8333, 0.1277], ["N", 1.0, 0.3333, 0.1277], ["Ga", 0.1667, 0.6667, 0.1705], ["Ga", 0.3333, 1.0, 0.1705], ["Ga", 0.1667, 0.1667, 0.1705], ["Ga", 0.3333, 0.5, 0.1705], ["Ga", 0.5, 0.8333, 0.1705], ["Ga", 0.5, 0.3333, 0.1705], ["Ga", 0.6667, 0.6667, 0.1705], ["Ga", 0.8333, 1.0, 0.1705], ["Ga", 0.6667, 0.1667, 0.1705], ["Ga", 0.8333, 0.5, 0.1705], ["Ga", 0.0, 0.8333, 0.1705], ["Ga", 1.0, 0.3333, 0.1705], ["N", 0.0, 0.5, 0.1845], ["N", 0.1667, 0.8333, 0.1845], ["N", 0.0, 0.0, 0.1845], ["N", 0.1667, 0.3333, 0.1845], ["N", 0.3333, 0.6667, 0.1845], ["N", 0.3333, 0.1667, 0.1845], ["N", 0.5, 0.5, 0.1845], ["N", 0.6667, 0.8333, 0.1845], ["N", 0.5, 0.0, 0.1845], ["N", 0.6667, 0.3333, 0.1845], ["N", 0.8333, 0.6667, 0.1845], ["N", 0.8333, 0.1667, 0.1845], ["Ga", 0.0, 0.5, 0.2273], ["Ga", 0.1667, 0.8333, 0.2273], ["Ga", 0.0, 0.0, 0.2273], ["Ga", 0.1667, 0.3333, 0.2273], ["Ga", 0.3333, 0.6667, 0.2273], ["Ga", 0.3333, 0.1667, 0.2273], ["Ga", 0.5, 0.5, 0.2273], ["Ga", 0.6667, 0.8333, 0.2273], ["Ga", 0.5, 0.0, 0.2273], ["Ga", 0.6667, 0.3333, 0.2273], ["Ga", 0.8333, 0.6667, 0.2273], ["Ga", 0.8333, 0.1667, 0.2273], ["N", 0.1667, 0.6667, 0.2413], ["N", 0.3333, 1.0, 0.2413], ["N", 0.1667, 0.1667, 0.2413], ["N", 0.3333, 0.5, 0.2413], ["N", 0.5, 0.8333, 0.2413], ["N", 0.5, 0.3333, 0.2413], ["N", 0.6667, 0.6667, 0.2413], ["N", 0.8333, 1.0, 0.2413], ["N", 0.6667, 0.1667, 0.2413], ["N", 0.8333, 0.5, 0.2413], ["N", 0.0, 0.8333, 0.2413], ["N", 1.0, 0.3333, 0.2413], ["H", 0.3333, 1.0, 0.2636], ["H", 0.1667, 0.1667, 0.2636], ["H", 0.3333, 0.5, 0.2636], ["H", 0.5, 0.8333, 0.2636], ["H", 0.6667, 0.6667, 0.2636], ["H", 0.6667, 0.1667, 0.2636], ["H", 0.8333, 0.5, 0.2636], ["H", 0.0, 0.8333, 0.2636], ["H", 1.0, 0.3333, 0.2636], ["O", 0.3165, 0.5712, 0.7705], ["O", 0.3523, 0.6586, 0.9594], ["O", 0.5774, 0.2355, 0.71], ["Ta", 0.4626, 0.1398, 0.6729], ["O", 0.2687, 0.0053, 0.821], ["O", 0.1421, 0.8329, 0.655], ["O", 0.9562, 0.1418, 0.7059], ["O", 0.1847, 0.3357, 0.9594], ["O", 0.3778, 0.132, 0.7549], ["O", 0.402, 0.3736, 0.8315], ["O", 0.4516, 0.0106, 0.8544], ["Ta", 0.3378, 0.4212, 0.7934], ["O", 0.8049, 0.765, 0.8113], ["O", 0.098, 0.6489, 0.8788], ["Ta", 0.9315, 0.5012, 0.867], ["O", 0.5835, 0.6163, 0.8572], ["La", 0.1103, 0.9884, 0.6844], ["La", 0.8267, 0.8153, 0.8666], ["O", 0.4865, 0.0102, 0.6521], ["O", 0.3354, 0.0109, 0.6998], ["O", 0.5263, 0.5405, 0.6537], ["O", 0.3214, 0.1491, 0.6517], ["La", 0.7174, 0.9316, 0.7969], ["O", 0.031, 0.5344, 0.957], ["Ta", 0.7001, 0.6846, 0.679], ["Ta", 0.3494, 0.4698, 0.6783], ["O", 0.7687, 0.7102, 0.7515], ["O", 0.0041, 0.9959, 0.9602], ["O", 0.6894, 0.8566, 0.9609], ["Ta", 0.3369, 0.494, 0.9417], ["O", 0.6597, 0.3383, 0.9593], ["O", 0.9563, 0.0219, 0.7662], ["Ta", 0.8018, 0.0136, 0.6774], ["O", 0.7876, 0.5531, 0.8699], ["O", 0.9913, 0.4961, 0.6559], ["Ta", 0.0664, 0.2092, 0.8294], ["O", 0.7585, 0.1116, 0.7562], ["O", 0.223, 0.7939, 0.7877], ["Ta", 0.5889, 0.4555, 0.8496], ["O", 0.1087, 0.3007, 0.8658], ["La", 0.1889, 0.7063, 0.9285], ["O", 0.4207, 0.4714, 0.9077], ["Ta", 0.5329, 0.9153, 0.8725], ["O", 0.169, 0.1483, 0.9084], ["O", 0.2593, 0.5102, 0.7084], ["O", 0.678, 0.913, 0.8512], ["La", 0.8202, 0.3504, 0.6869], ["O", 0.5269, 0.3152, 0.8778], ["O", 0.2152, 0.3401, 0.6534], ["Ta", 0.4232, 0.6637, 0.7366], ["O", 0.1942, 0.2162, 0.7974], ["O", 0.8261, 0.1654, 0.6527], ["La", 0.0156, 0.2521, 0.9154], ["O", 0.8247, 0.1655, 0.9586], ["O", 0.8964, 0.158, 0.8135], ["Ta", 0.3629, 0.8972, 0.816], ["O", 0.7581, 0.5729, 0.7012], ["O", 0.3904, 0.7644, 0.8368], ["O", 0.974, 0.0229, 0.6522], ["O", 0.9732, 0.5427, 0.719], ["Ta", 0.7232, 0.6054, 0.7871], ["La", 0.5147, 0.0093, 0.739], ["Ta", 0.681, 0.0097, 0.9404], ["O", 0.0473, 0.3416, 0.758], ["O", 0.9629, 0.4726, 0.8288], ["O", 0.8223, 0.9873, 0.915], ["O", 0.3948, 0.3341, 0.6986], ["O", 0.8185, 0.6801, 0.961], ["O", 0.353, 0.7741, 0.7232], ["O", 0.6238, 0.0456, 0.9031], ["La", 0.1801, 0.6796, 0.6844], ["O", 0.6718, 0.0302, 0.6993], ["La", 0.6336, 0.4603, 0.9268], ["O", 0.1625, 0.8608, 0.9605], ["La", 0.3233, 0.5421, 0.8677], ["O", 0.3277, 0.6254, 0.6556], ["O", 0.571, 0.8178, 0.7539], ["Ta", 0.938, 0.1602, 0.7469], ["O", 0.2744, 0.9746, 0.9077], ["O", 0.4226, 0.7617, 0.8953], ["O", 0.7133, 0.7074, 0.9099], ["O", 0.8918, 0.353, 0.8906], ["La", 0.146, 0.9852, 0.7802], ["La", 0.2968, 0.1153, 0.8688], ["O", 0.8168, 0.6882, 0.6499], ["O", 0.5264, 0.6292, 0.7053], ["Ta", 0.8946, 0.6542, 0.7331], ["Ta", 0.18, 0.0225, 0.9359], ["O", 0.5205, 0.9846, 0.7929], ["O", 0.0403, 0.0374, 0.8426], ["O", 0.2028, 0.494, 0.9128], ["O", 0.4946, 0.5011, 0.9623], ["O", 0.8255, 0.8582, 0.6971], ["O", 0.6371, 0.3044, 0.654], ["O", 0.1991, 0.4344, 0.8165], ["O", 0.6865, 0.4569, 0.8155], ["O", 0.3195, 0.1575, 0.9598], ["Ta", 0.4705, 0.3062, 0.7358], ["Ta", 0.8418, 0.8313, 0.9371], ["O", 0.5219, 0.9786, 0.9608], ["O", 0.9894, 0.8629, 0.9114], ["O", 0.0508, 0.8263, 0.7265], ["O", 0.6768, 0.8418, 0.654], ["O", 0.6303, 0.4314, 0.7551], ["La", 0.0806, 0.5354, 0.7855], ["O", 0.3534, 0.3665, 0.7545], ["O", 0.5346, 0.5695, 0.7919], ["O", 0.9039, 0.6044, 0.7735]]}, "structure_after_r2scan": {"lattice_angstrom": [[9.567, 5.524, 0.0], [-9.567, 5.524, 0.0], [0.0, 0.0, 45.701]], "sites_fractional": [["Ga", 0.9998, 0.4996, 0.6158], ["Ga", 0.1634, 0.8337, 0.6152], ["Ga", 0.9937, 0.0003, 0.613], ["Ga", 0.1691, 0.3316, 0.6141], ["Ga", 0.3334, 0.6604, 0.6158], ["Ga", 0.3289, 0.1643, 0.6112], ["Ga", 0.5037, 0.5037, 0.6128], ["Ga", 0.6656, 0.8329, 0.6132], ["Ga", 0.4984, 0.999, 0.6122], ["Ga", 0.6633, 0.3308, 0.6138], ["Ga", 0.8337, 0.6683, 0.6112], ["Ga", 0.8338, 0.1681, 0.6125], ["N", 0.1677, 0.6667, 0.6016], ["N", 0.3304, 0.9973, 0.5991], ["N", 0.1631, 0.1648, 0.5991], ["N", 0.3346, 0.4984, 0.5995], ["N", 0.4967, 0.83, 0.6007], ["N", 0.4985, 0.3339, 0.5999], ["N", 0.6662, 0.6687, 0.5984], ["N", 0.8284, 0.9998, 0.5987], ["N", 0.6662, 0.1668, 0.5992], ["N", 0.8321, 0.4978, 0.6004], ["N", 0.0003, 0.8362, 0.5993], ["N", 0.0033, 0.335, 0.6006], ["Ga", 0.1671, 0.6669, 0.5583], ["Ga", 0.3323, 0.9988, 0.5568], ["Ga", 0.1659, 0.1667, 0.5568], ["Ga", 0.3334, 0.5001, 0.5572], ["Ga", 0.4992, 0.8322, 0.5575], ["Ga", 0.5002, 0.3339, 0.557], ["Ga", 0.6664, 0.6672, 0.5564], ["Ga", 0.8326, 0.9998, 0.5566], ["Ga", 0.6667, 0.1668, 0.5568], ["Ga", 0.8335, 0.4993, 0.5574], ["Ga", 0.0009, 0.8344, 0.557], ["Ga", 0.001, 0.3342, 0.5576], ["N", 0.0, 0.5, 0.5431], ["N", 0.1667, 0.8333, 0.5431], ["N", 0.0, 0.0, 0.5431], ["N", 0.1667, 0.3333, 0.5431], ["N", 0.3333, 0.6667, 0.5431], ["N", 0.3333, 0.1667, 0.5431], ["N", 0.5, 0.5, 0.5431], ["N", 0.6667, 0.8333, 0.5431], ["N", 0.5, 0.0, 0.5431], ["N", 0.6667, 0.3333, 0.5431], ["N", 0.8333, 0.6667, 0.5431], ["N", 0.8333, 0.1667, 0.5431], ["Ga", 0.0, 0.5, 0.5003], ["Ga", 0.1667, 0.8333, 0.5003], ["Ga", 0.0, 0.0, 0.5003], ["Ga", 0.1667, 0.3333, 0.5003], ["Ga", 0.3333, 0.6667, 0.5003], ["Ga", 0.3333, 0.1667, 0.5003], ["Ga", 0.5, 0.5, 0.5003], ["Ga", 0.6667, 0.8333, 0.5003], ["Ga", 0.5, 0.0, 0.5003], ["Ga", 0.6667, 0.3333, 0.5003], ["Ga", 0.8333, 0.6667, 0.5003], ["Ga", 0.8333, 0.1667, 0.5003], ["N", 0.1667, 0.6667, 0.4863], ["N", 0.3333, 1.0, 0.4863], ["N", 0.1667, 0.1667, 0.4863], ["N", 0.3333, 0.5, 0.4863], ["N", 0.5, 0.8333, 0.4863], ["N", 0.5, 0.3333, 0.4863], ["N", 0.6667, 0.6667, 0.4863], ["N", 0.8333, 1.0, 0.4863], ["N", 0.6667, 0.1667, 0.4863], ["N", 0.8333, 0.5, 0.4863], ["N", 0.0, 0.8333, 0.4863], ["N", 1.0, 0.3333, 0.4863], ["Ga", 0.1667, 0.6667, 0.4434], ["Ga", 0.3333, 1.0, 0.4434], ["Ga", 0.1667, 0.1667, 0.4434], ["Ga", 0.3333, 0.5, 0.4434], ["Ga", 0.5, 0.8333, 0.4434], ["Ga", 0.5, 0.3333, 0.4434], ["Ga", 0.6667, 0.6667, 0.4434], ["Ga", 0.8333, 1.0, 0.4434], ["Ga", 0.6667, 0.1667, 0.4434], ["Ga", 0.8333, 0.5, 0.4434], ["Ga", 0.0, 0.8333, 0.4434], ["Ga", 1.0, 0.3333, 0.4434], ["N", 0.0, 0.5, 0.4294], ["N", 0.1667, 0.8333, 0.4294], ["N", 0.0, 0.0, 0.4294], ["N", 0.1667, 0.3333, 0.4294], ["N", 0.3333, 0.6667, 0.4294], ["N", 0.3333, 0.1667, 0.4294], ["N", 0.5, 0.5, 0.4294], ["N", 0.6667, 0.8333, 0.4294], ["N", 0.5, 0.0, 0.4294], ["N", 0.6667, 0.3333, 0.4294], ["N", 0.8333, 0.6667, 0.4294], ["N", 0.8333, 0.1667, 0.4294], ["Ga", 0.0, 0.5, 0.3866], ["Ga", 0.1667, 0.8333, 0.3866], ["Ga", 0.0, 0.0, 0.3866], ["Ga", 0.1667, 0.3333, 0.3866], ["Ga", 0.3333, 0.6667, 0.3866], ["Ga", 0.3333, 0.1667, 0.3866], ["Ga", 0.5, 0.5, 0.3866], ["Ga", 0.6667, 0.8333, 0.3866], ["Ga", 0.5, 0.0, 0.3866], ["Ga", 0.6667, 0.3333, 0.3866], ["Ga", 0.8333, 0.6667, 0.3866], ["Ga", 0.8333, 0.1667, 0.3866], ["N", 0.1667, 0.6667, 0.3726], ["N", 0.3333, 1.0, 0.3726], ["N", 0.1667, 0.1667, 0.3726], ["N", 0.3333, 0.5, 0.3726], ["N", 0.5, 0.8333, 0.3726], ["N", 0.5, 0.3333, 0.3726], ["N", 0.6667, 0.6667, 0.3726], ["N", 0.8333, 1.0, 0.3726], ["N", 0.6667, 0.1667, 0.3726], ["N", 0.8333, 0.5, 0.3726], ["N", 0.0, 0.8333, 0.3726], ["N", 1.0, 0.3333, 0.3726], ["H", 0.3333, 1.0, 0.3503], ["H", 0.1667, 0.1667, 0.3503], ["H", 0.3333, 0.5, 0.3503], ["H", 0.5, 0.8333, 0.3503], ["H", 0.6667, 0.6667, 0.3503], ["H", 0.6667, 0.1667, 0.3503], ["H", 0.8333, 0.5, 0.3503], ["H", 0.0, 0.8333, 0.3503], ["H", 1.0, 0.3333, 0.3503], ["Ga", 0.0034, 0.506, 0.996], ["Ga", 0.1668, 0.8363, 0.0005], ["Ga", 0.0021, 0.0006, 0.0013], ["Ga", 0.1669, 0.3318, 0.0009], ["Ga", 0.3355, 0.6675, 0.0007], ["Ga", 0.3365, 0.1684, 0.0002], ["Ga", 0.502, 0.4996, 0.0026], ["Ga", 0.6674, 0.8333, 0.0021], ["Ga", 0.5013, 0.9999, 0.0009], ["Ga", 0.668, 0.3348, 0.9984], ["Ga", 0.8341, 0.6657, 0.0012], ["Ga", 0.8346, 0.1707, 0.0006], ["N", 0.1702, 0.6704, 0.0135], ["N", 0.3364, 0.0017, 0.0142], ["N", 0.1681, 0.167, 0.0144], ["N", 0.3326, 0.4995, 0.0147], ["N", 0.5011, 0.8326, 0.0148], ["N", 0.5012, 0.3327, 0.0147], ["N", 0.6677, 0.6679, 0.0151], ["N", 0.8356, 0.0034, 0.0142], ["N", 0.6678, 0.1681, 0.014], ["N", 0.8365, 0.5004, 0.0135], ["N", 0.9997, 0.8335, 0.0149], ["N", 0.0016, 0.3368, 0.0128], ["Ga", 0.1665, 0.6668, 0.0561], ["Ga", 0.3337, 0.0002, 0.0567], ["Ga", 0.1672, 0.1669, 0.0569], ["Ga", 0.333, 0.5001, 0.0571], ["Ga", 0.4997, 0.8331, 0.0571], ["Ga", 0.5004, 0.3326, 0.0568], ["Ga", 0.6672, 0.6669, 0.0574], ["Ga", 0.834, 0.001, 0.0569], ["Ga", 0.6667, 0.1674, 0.0565], ["Ga", 0.8342, 0.4996, 0.056], ["Ga", 1.0, 0.8331, 0.0571], ["Ga", 0.0002, 0.3348, 0.056], ["N", 0.0, 0.5, 0.0708], ["N", 0.1667, 0.8333, 0.0708], ["N", 0.0, 0.0, 0.0708], ["N", 0.1667, 0.3333, 0.0708], ["N", 0.3333, 0.6667, 0.0708], ["N", 0.3333, 0.1667, 0.0708], ["N", 0.5, 0.5, 0.0708], ["N", 0.6667, 0.8333, 0.0708], ["N", 0.5, 0.0, 0.0708], ["N", 0.6667, 0.3333, 0.0708], ["N", 0.8333, 0.6667, 0.0708], ["N", 0.8333, 0.1667, 0.0708], ["Ga", 0.0, 0.5, 0.1137], ["Ga", 0.1667, 0.8333, 0.1137], ["Ga", 0.0, 0.0, 0.1137], ["Ga", 0.1667, 0.3333, 0.1137], ["Ga", 0.3333, 0.6667, 0.1137], ["Ga", 0.3333, 0.1667, 0.1137], ["Ga", 0.5, 0.5, 0.1137], ["Ga", 0.6667, 0.8333, 0.1137], ["Ga", 0.5, 0.0, 0.1137], ["Ga", 0.6667, 0.3333, 0.1137], ["Ga", 0.8333, 0.6667, 0.1137], ["Ga", 0.8333, 0.1667, 0.1137], ["N", 0.1667, 0.6667, 0.1277], ["N", 0.3333, 1.0, 0.1277], ["N", 0.1667, 0.1667, 0.1277], ["N", 0.3333, 0.5, 0.1277], ["N", 0.5, 0.8333, 0.1277], ["N", 0.5, 0.3333, 0.1277], ["N", 0.6667, 0.6667, 0.1277], ["N", 0.8333, 1.0, 0.1277], ["N", 0.6667, 0.1667, 0.1277], ["N", 0.8333, 0.5, 0.1277], ["N", 0.0, 0.8333, 0.1277], ["N", 1.0, 0.3333, 0.1277], ["Ga", 0.1667, 0.6667, 0.1705], ["Ga", 0.3333, 1.0, 0.1705], ["Ga", 0.1667, 0.1667, 0.1705], ["Ga", 0.3333, 0.5, 0.1705], ["Ga", 0.5, 0.8333, 0.1705], ["Ga", 0.5, 0.3333, 0.1705], ["Ga", 0.6667, 0.6667, 0.1705], ["Ga", 0.8333, 1.0, 0.1705], ["Ga", 0.6667, 0.1667, 0.1705], ["Ga", 0.8333, 0.5, 0.1705], ["Ga", 0.0, 0.8333, 0.1705], ["Ga", 1.0, 0.3333, 0.1705], ["N", 0.0, 0.5, 0.1845], ["N", 0.1667, 0.8333, 0.1845], ["N", 0.0, 0.0, 0.1845], ["N", 0.1667, 0.3333, 0.1845], ["N", 0.3333, 0.6667, 0.1845], ["N", 0.3333, 0.1667, 0.1845], ["N", 0.5, 0.5, 0.1845], ["N", 0.6667, 0.8333, 0.1845], ["N", 0.5, 0.0, 0.1845], ["N", 0.6667, 0.3333, 0.1845], ["N", 0.8333, 0.6667, 0.1845], ["N", 0.8333, 0.1667, 0.1845], ["Ga", 0.0, 0.5, 0.2273], ["Ga", 0.1667, 0.8333, 0.2273], ["Ga", 0.0, 0.0, 0.2273], ["Ga", 0.1667, 0.3333, 0.2273], ["Ga", 0.3333, 0.6667, 0.2273], ["Ga", 0.3333, 0.1667, 0.2273], ["Ga", 0.5, 0.5, 0.2273], ["Ga", 0.6667, 0.8333, 0.2273], ["Ga", 0.5, 0.0, 0.2273], ["Ga", 0.6667, 0.3333, 0.2273], ["Ga", 0.8333, 0.6667, 0.2273], ["Ga", 0.8333, 0.1667, 0.2273], ["N", 0.1667, 0.6667, 0.2413], ["N", 0.3333, 1.0, 0.2413], ["N", 0.1667, 0.1667, 0.2413], ["N", 0.3333, 0.5, 0.2413], ["N", 0.5, 0.8333, 0.2413], ["N", 0.5, 0.3333, 0.2413], ["N", 0.6667, 0.6667, 0.2413], ["N", 0.8333, 1.0, 0.2413], ["N", 0.6667, 0.1667, 0.2413], ["N", 0.8333, 0.5, 0.2413], ["N", 0.0, 0.8333, 0.2413], ["N", 1.0, 0.3333, 0.2413], ["H", 0.3333, 1.0, 0.2636], ["H", 0.1667, 0.1667, 0.2636], ["H", 0.3333, 0.5, 0.2636], ["H", 0.5, 0.8333, 0.2636], ["H", 0.6667, 0.6667, 0.2636], ["H", 0.6667, 0.1667, 0.2636], ["H", 0.8333, 0.5, 0.2636], ["H", 0.0, 0.8333, 0.2636], ["H", 1.0, 0.3333, 0.2636], ["O", 0.3171, 0.5679, 0.7711], ["O", 0.3499, 0.6568, 0.9597], ["O", 0.5785, 0.2321, 0.7101], ["Ta", 0.4637, 0.1393, 0.6731], ["O", 0.2684, 0.0006, 0.8213], ["O", 0.1434, 0.8308, 0.6553], ["O", 0.9597, 0.1324, 0.7061], ["O", 0.1831, 0.335, 0.9596], ["O", 0.3773, 0.1277, 0.7553], ["O", 0.3985, 0.3674, 0.8318], ["O", 0.4499, 0.0043, 0.8546], ["Ta", 0.3355, 0.415, 0.7933], ["O", 0.8023, 0.7568, 0.8118], ["O", 0.0933, 0.643, 0.8788], ["Ta", 0.9284, 0.4949, 0.8665], ["O", 0.5815, 0.6106, 0.8576], ["La", 0.1114, 0.9863, 0.6848], ["La", 0.8253, 0.8096, 0.8665], ["O", 0.4894, 0.0107, 0.6524], ["O", 0.3366, 0.0103, 0.7], ["O", 0.5258, 0.5373, 0.6537], ["O", 0.322, 0.1478, 0.6518], ["La", 0.7166, 0.9276, 0.7973], ["O", 0.0317, 0.5335, 0.9574], ["Ta", 0.6991, 0.6804, 0.6791], ["Ta", 0.3493, 0.4661, 0.6784], ["O", 0.7685, 0.7053, 0.7517], ["O", 0.0036, 0.9923, 0.9605], ["O", 0.6891, 0.8548, 0.9611], ["Ta", 0.3346, 0.4924, 0.9415], ["O", 0.6589, 0.3399, 0.9595], ["O", 0.9559, 0.0168, 0.7674], ["Ta", 0.8042, 0.0112, 0.6775], ["O", 0.7855, 0.5481, 0.87], ["O", 0.9922, 0.4948, 0.656], ["Ta", 0.0666, 0.2038, 0.8295], ["O", 0.7597, 0.1078, 0.7571], ["O", 0.2192, 0.7864, 0.7888], ["Ta", 0.5868, 0.4504, 0.8495], ["O", 0.1106, 0.2942, 0.866], ["La", 0.186, 0.7024, 0.9278], ["O", 0.4185, 0.4671, 0.9079], ["Ta", 0.532, 0.909, 0.8726], ["O", 0.1684, 0.1442, 0.9089], ["O", 0.2606, 0.5064, 0.7088], ["O", 0.6776, 0.907, 0.8515], ["La", 0.8209, 0.3498, 0.687], ["O", 0.5248, 0.3107, 0.8779], ["O", 0.2122, 0.3387, 0.6537], ["Ta", 0.4218, 0.6587, 0.7369], ["O", 0.1943, 0.2102, 0.7974], ["O", 0.8299, 0.1649, 0.653], ["La", 0.0144, 0.2478, 0.9152], ["O", 0.8248, 0.1634, 0.9585], ["O", 0.8937, 0.1504, 0.815], ["Ta", 0.3623, 0.8921, 0.8164], ["O", 0.756, 0.5691, 0.7016], ["O", 0.3877, 0.7583, 0.8375], ["O", 0.9746, 0.019, 0.6523], ["O", 0.9742, 0.5402, 0.719], ["Ta", 0.7213, 0.5978, 0.7873], ["La", 0.517, 0.0053, 0.7396], ["Ta", 0.6802, 0.0072, 0.9403], ["O", 0.0483, 0.3325, 0.7583], ["O", 0.9637, 0.4686, 0.8285], ["O", 0.8238, 0.985, 0.9153], ["O", 0.3947, 0.3304, 0.6984], ["O", 0.816, 0.6786, 0.9614], ["O", 0.3507, 0.7703, 0.7245], ["O", 0.6242, 0.0413, 0.9028], ["La", 0.1809, 0.6767, 0.6852], ["O", 0.6788, 0.0333, 0.6999], ["La", 0.6301, 0.458, 0.9262], ["O", 0.1624, 0.8567, 0.9608], ["La", 0.3236, 0.5375, 0.8675], ["O", 0.3283, 0.6245, 0.6559], ["O", 0.5708, 0.8119, 0.7542], ["Ta", 0.9377, 0.1525, 0.747], ["O", 0.2751, 0.9714, 0.9079], ["O", 0.4253, 0.7573, 0.8962], ["O", 0.712, 0.7041, 0.9102], ["O", 0.8909, 0.3474, 0.8902], ["La", 0.1464, 0.9789, 0.7804], ["La", 0.2966, 0.1125, 0.8687], ["O", 0.8172, 0.6835, 0.6502], ["O", 0.5261, 0.6273, 0.705], ["Ta", 0.8954, 0.6531, 0.7332], ["Ta", 0.1795, 0.018, 0.936], ["O", 0.519, 0.9791, 0.7931], ["O", 0.043, 0.0327, 0.8431], ["O", 0.201, 0.4912, 0.9126], ["O", 0.4913, 0.4983, 0.9625], ["O", 0.8232, 0.8531, 0.6974], ["O", 0.6374, 0.3037, 0.654], ["O", 0.1956, 0.4264, 0.8164], ["O", 0.6853, 0.4496, 0.8156], ["O", 0.3163, 0.1528, 0.9603], ["Ta", 0.4692, 0.3009, 0.7359], ["Ta", 0.8412, 0.829, 0.937], ["O", 0.5252, 0.9818, 0.9613], ["O", 0.99, 0.8577, 0.912], ["O", 0.0524, 0.8259, 0.7269], ["O", 0.6762, 0.84, 0.6543], ["O", 0.6271, 0.4248, 0.7557], ["La", 0.078, 0.5282, 0.785], ["O", 0.3536, 0.3638, 0.7541], ["O", 0.5334, 0.5618, 0.7923], ["O", 0.9034, 0.5995, 0.7732]]}, "definitions": "The barrier for holes is the channel's valence edge less the insulator's, and that for electrons is the insulator's conduction edge less the channel's. By our own rule, the glass's valence edge passes over one filled level for every 20 anions, which in oxides usually puts it 0.2 to 0.7 eV under the highest, and with nitrogen can put it further. Its conduction edge passes over up to as many empty levels that are spread over fewer than ten atoms.", "run_times": ["r²SCAN and HSE06 on the channel's crystal (4 atoms): 11 s on 16 vCPUs (Intel Xeon).", "melt, quench and vibrations of the glass with PET-MAD, 6 runs (93 atoms): 1,301 to 1,402 s each on 4 vCPUs (AMD EPYC).", "r²SCAN relaxation of the glass in the DFT code, 6 runs (93 atoms): 274 to 782 s each on 16 vCPUs (AMD EPYC, Intel Xeon).", "levels of the glass in the DFT code, once with HSE06 and twice with dielectric-dependent PBE0, 6 runs (93 atoms): 253 to 1,895 s each on 16 vCPUs (AMD EPYC, Intel Xeon).", "melt and quench of the insulator on the channel with PET-MAD, 10 runs (276 atoms): 1,216 to 1,823 s each on 16 vCPUs (AMD EPYC).", "r²SCAN relaxation of the stack in the DFT code, 10 runs (366 atoms): 496 to 936 s each on 16 vCPUs (Intel Xeon)."]}